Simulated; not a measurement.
{"formula": "Y4CSeS2", "space_group": "P2/m", "property": "plasma frequency and Fermi velocity", "method": {"name": "r²SCAN", "program": "The DFT code and BoltzTraP2 26.3.1", "known_error": "In our tests on 28 metals, its plasma frequencies missed the measured ones by 13% in the median and were mostly too high, most of all in the magnets Fe and FeSn, at 1.7 and 2.6 times the measured."}, "notes": ["BoltzTraP2 interpolated the bands from 882 irreducible k-points. The sums over the Fermi surface are at 300 K, without spin–orbit coupling. The plasma frequency is Drude's, unscreened. All electrons are taken to have one mean free path λ, which isn't calculated. Correlations that make electrons heavier are left out."], "values": {"plasma_frequency_eV": 3.41, "rms_fermi_velocity_1e5_m_per_s": 5.8, "resistivity_times_mean_free_path_1e-16_ohm_m2": 25.9, "lowest_plasma_frequency_eV": 2.93, "highest_plasma_frequency_eV": 3.8, "resistivity_times_mean_free_path_along_best_axis_1e-16_ohm_m2": 21.3, "resistivity_times_mean_free_path_along_worst_axis_1e-16_ohm_m2": 33.4}, "structure": {"cell": {"a": 6.713, "b": 3.838, "c": 6.851, "beta": 108.92}, "sites": [["Y", "2m", 0.2381, 0, 0.7806], ["Y", "2n", 0.2215, 0.5, 0.2152], ["C", "1a", 0, 0, 0], ["Se", "1f", 0, 0.5, 0.5], ["S", "1e", 0.5, 0.5, 0], ["S", "1g", 0.5, 0, 0.5]], "relaxed_in": "r²SCAN", "starting_structure": "a calculated one from the Alexandria database"}, "ground_state": {"method": "r²SCAN", "program": "dft", "energy_above_hull_meV_per_atom": 40, "magnetic_order": "none"}, "notes_on_the_results": {"notes": ["The plasma frequency is 3.80 eV at 2° from a, 3.45 along b and 2.93 at 2° from the normal to the ab plane, with a root mean square of 3.41. On their own k-mesh, these sums have 0.28 states per eV and atom at the Fermi level.", "The resistivity times λ is 21.3 × 10⁻¹⁶ Ω m² at 3° from a, 25.8 along b and 33.4 at 3° from the normal to the ab plane, with a harmonic mean of 25.9."]}, "run_times": {"this_property": ["r²SCAN single point with band energies, 5 runs (8 atoms, 250 k-points): from 7 s (bands at 126 k-points) to 15 s (bands at 882 k-points) on 16 vCPUs (AMD EPYC), summing to 53 s.", "BoltzTraP2, band interpolation and Boltzmann transport, 3 runs (8 atoms, 2 bands): from 4 s (126 irreducible k-points) to 6 s (882 irreducible k-points) on 4 vCPUs (AMD EPYC), summing to 14 s.", "Together these used 15 vCPU-minutes."]}}